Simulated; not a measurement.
{"material": "amorphous SiO₂/largely crystalline HfO₂ with an oxide layer of 75% Ga and 25% C", "family": "dipole layers between amorphous silica and largely crystalline hafnia", "design": {"dopant": "C", "codopant": "Ga", "share": 75}, "added_cations_1e14_per_cm2": {"C": 1.81, "Ga": 5.44}, "method": "Learned potentials made this structure. NEP89 quenched the two films, and PET-MAD relaxed them, and then, with every mass set to 25 u, melted the middle of the stack at 5000 K, held it at 3200 K for 4.5 ps, cooled it to 1400 K in 9 ps and then to 100 K, and relaxed it. r²SCAN at 500 eV (PAW, Γ point, dipole correction) then relaxed it for up to 12 steps, towards 0.12 eV/Å. Atoms tagged 0 stayed where the potentials put them, and those tagged 2 moved as one body. The undoped stacks' and crystalline oxides' values were calculated beforehand in the DFT code, with the same PAW files. A threshold shift is the vacuum step of a blank, which is the same stack with a layer of HfO₂, less this stack's. In trials with C alone, no chain of bonds joined the silica to the hafnia in 12 of 16 cells. The shift of such a cell is that of two separate faces with the oxide between them, and not of a bonded gate stack. About half of the carbon was free CO₂.", "check_against_measurements": "This method missed its check: for six elements, differences between mean shifts were 0.32 V off, where 0.25 was allowed and predicting no change gives 0.44. That supports a large change's direction, and not its size. The other quantities are unchecked. No measured shift was compared for C. No measured shift was compared for Ga.", "limits": "There is no silicon channel, gate metal or fixed charge, and the layer was put at the interface by hand. The potentials have no explicit long-range electrostatics. PET-MAD's energies favour large dipoles more than r²SCAN's do, so it probably exaggerates differences between layers. The slab's free faces can set its gap. The melt's height is fixed by an assumed volume for each oxide, which the added thickness mostly repeats.", "note": "This is one small glass. Its step scatters from glass to glass by 0.6 to 1.2 V, depending on the layer, so only the mean of many is a prediction. A state's shares are as the DFT code divides it among the atoms, and another division would give other shares.", "zero_of_the_shifts": "The blank only adds HfO₂ to HfO₂, which should shift nothing, yet its vacuum step lies 0.26 ± 0.05 V from that of the stack with no layer, for an unknown cause. So the zero of these shifts is unsure by about that much, and those from the blank were mostly more negative than the measured ones.", "threshold_shift_of_all_cells_V": {"mean": 0.051, "standard_error": 0.082, "cells": 126, "mean_from_the_stack_with_no_layer": 0.314}, "r2SCAN": {"vacuum_step_hafnia_less_silica_eV": -1.83, "slab_gap_eV": 4.011, "highest_filled_state_shares": {"Si": 0.0, "O": 0.92, "Hf": 0.05, "C": 0.0, "Ga": 0.03}, "lowest_empty_state_shares": {"Si": 0.06, "O": 0.54, "Hf": 0.05, "C": 0.02, "Ga": 0.32}, "threshold_shift_V": -0.011, "largest_force_left_eV_per_angstrom": 0.201, "dopants": {"C": {"effective_coordination_number": 2.42, "oxygen_bond_angstrom": 1.22, "share_of_its_oxygens_on_Si": 0.4, "share_of_its_oxygens_on_Hf": 0.0}, "Ga": {"effective_coordination_number": 3.59, "oxygen_bond_angstrom": 1.83, "share_of_its_oxygens_on_Si": 0.55, "share_of_its_oxygens_on_Hf": 0.41}}, "Si_O_Si_bridges": 40, "oxygens_on_one_Si": 16, "O_O_bonds": 0}, "structure_from_the_learned_potentials": {"cell_angstrom": [10.5, 10.5, 29.0], "elements": "Si O O O O Si Si O O O Si O Si O O Si Si O Si Si O O O O O O O Si O O Si O O O O O O O Si O Si Si O O Si O Si O O O O Si O O O O Si O O O Si O O Si O O Si O O Si Si Si O O O O Hf O O Hf Hf O O O O O Hf O O O O O Hf O O O Hf O O O O O O Hf O O Hf Hf Hf O O O O O Hf O O Hf Hf Hf O O Hf O O Hf O O O O Hf Hf O O Hf O Hf O Hf Hf O Hf Hf O C Ga O O O O O O O Ga Ga C O Ga Ga O O O O O Ga", "tags": "111110100100100011010101010011010011110010011010100100100001111001011011112111211211121112121122212211112122121221111112222221212122112222122222111111111111111111111", "positions_angstrom": [[9.334, 4.542, 11.675], [6.369, 5.956, 13.836], [4.547, 2.284, 12.614], [8.559, 7.278, 12.946], [8.678, 4.728, 13.157], [1.683, 9.349, 5.874], [9.173, 6.871, 9.581], [3.358, 4.165, 8.47], [4.925, 0.256, 5.631], [8.489, 8.104, 10.39], [9.61, 0.079, 6.058], [5.833, 0.377, 8.098], [1.478, 1.67, 16.388], [0.012, 7.313, 8.75], [5.95, 8.423, 5.302], [5.747, 9.278, 8.368], [7.77, 2.386, 9.898], [0.408, 4.061, 12.21], [7.364, 8.308, 6.146], [3.985, 0.78, 12.605], [2.105, 6.207, 7.717], [3.796, 5.815, 15.594], [8.967, 1.576, 5.88], [8.7, 3.479, 10.692], [4.511, 8.769, 7.423], [5.463, 8.709, 9.811], [7.072, 8.589, 7.729], [4.584, 9.181, 5.829], [6.258, 2.811, 9.796], [4.186, 10.471, 13.999], [1.116, 0.447, 8.179], [3.81, 9.06, 16.314], [8.209, 4.13, 6.57], [3.106, 8.949, 5.151], [0.98, 9.051, 11.771], [1.431, 6.436, 12.641], [7.938, 1.086, 10.859], [2.429, 0.687, 12.148], [8.014, 2.541, 6.802], [8.266, 6.064, 8.471], [8.094, 8.448, 11.952], [0.682, 6.831, 7.346], [0.907, 7.991, 6.267], [0.01, 0.997, 11.322], [3.168, 9.818, 15.067], [1.533, 2.036, 8.164], [9.063, 0.818, 11.999], [8.243, 2.182, 8.374], [1.45, 5.22, 10.08], [2.145, 10.183, 7.186], [6.48, 2.259, 6.394], [1.282, 0.011, 11.208], [10.131, 0.107, 7.616], [10.202, 5.732, 6.69], [8.771, 9.816, 12.49], [7.892, 6.78, 5.977], [8.597, 5.654, 6.921], [3.987, 2.076, 7.204], [8.492, 9.428, 5.739], [9.549, 5.869, 10.818], [1.562, 5.187, 11.702], [3.818, 6.109, 10.094], [6.502, 8.548, 12.135], [5.31, 1.259, 6.835], [0.48, 10.253, 5.18], [3.487, 2.12, 9.89], [3.064, 2.584, 8.402], [1.516, 10.368, 9.621], [3.904, 8.099, 11.929], [2.675, 5.5, 9.037], [5.141, 8.935, 11.375], [7.976, 6.103, 13.888], [2.457, 2.33, 17.577], [9.099, 1.864, 13.25], [1.958, 9.276, 22.035], [8.201, 2.816, 18.744], [7.156, 9.243, 18.634], [2.032, 10.069, 18.381], [8.956, 9.276, 22.034], [3.842, 9.121, 18.374], [1.987, 6.659, 19.682], [3.708, 8.95, 23.848], [0.267, 0.975, 17.198], [0.293, 2.632, 19.54], [3.504, 2.584, 19.953], [1.953, 1.303, 21.834], [3.676, 3.987, 18.565], [0.129, 5.464, 20.259], [3.694, 5.317, 20.204], [5.457, 4.024, 22.034], [7.277, 7.984, 20.152], [8.958, 4.028, 22.037], [5.432, 6.704, 19.74], [8.885, 2.938, 15.679], [3.706, 1.257, 23.788], [0.206, 6.509, 23.799], [3.708, 10.389, 22.317], [5.617, 7.968, 18.171], [7.207, 6.508, 23.793], [1.958, 4.028, 22.032], [0.226, 0.149, 20.155], [7.169, 0.358, 20.186], [3.714, 0.094, 20.143], [5.306, 1.343, 19.729], [0.209, 3.698, 23.847], [3.723, 7.866, 20.021], [5.456, 7.803, 23.424], [0.206, 10.391, 22.318], [7.024, 4.283, 18.12], [7.205, 3.698, 23.849], [1.846, 4.932, 18.436], [0.206, 8.951, 23.847], [8.954, 1.304, 21.837], [5.479, 10.476, 18.268], [2.258, 7.026, 15.96], [5.541, 2.89, 18.497], [2.598, 7.404, 17.89], [9.067, 1.366, 19.691], [8.979, 6.778, 19.677], [8.956, 7.804, 23.425], [8.958, 6.555, 21.84], [3.708, 6.508, 23.796], [5.456, 2.552, 23.424], [5.454, 1.303, 21.838], [0.206, 1.258, 23.79], [1.925, 1.27, 19.558], [7.205, 8.949, 23.848], [5.204, 5.348, 18.25], [5.454, 6.551, 21.84], [0.288, 7.875, 19.462], [8.957, 2.552, 23.423], [1.956, 7.805, 23.428], [9.242, 5.339, 18.043], [7.239, 5.407, 19.988], [0.207, 5.143, 22.325], [5.458, 9.274, 22.032], [3.708, 5.141, 22.323], [7.207, 1.257, 23.795], [0.096, 9.46, 18.02], [7.207, 5.14, 22.322], [1.955, 6.555, 21.843], [1.957, 2.553, 23.42], [7.208, 10.391, 22.321], [3.706, 3.699, 23.848], [4.131, 5.221, 11.045], [10.323, 2.926, 13.995], [2.211, 0.519, 15.516], [2.363, 8.519, 14.394], [8.649, 7.892, 17.937], [6.556, 4.304, 16.226], [7.357, 1.202, 15.836], [3.181, 4.747, 11.841], [1.056, 2.788, 15.244], [9.753, 6.707, 16.523], [2.222, 8.07, 12.588], [8.11, 2.062, 15.74], [0.763, 5.817, 15.911], [0.133, 4.28, 18.789], [4.883, 2.699, 10.89], [5.254, 4.76, 11.145], [0.364, 8.298, 16.471], [8.42, 6.325, 15.394], [4.89, 0.031, 11.489], [8.792, 10.424, 18.293], [5.49, 5.401, 15.296]]}, "structure_after_r2SCAN": {"cell_angstrom": [10.5, 10.5, 29.0], "elements": "Si O O O O Si Si O O O Si O Si O O Si Si O Si Si O O O O O O O Si O O Si O O O O O O O Si O Si Si O O Si O Si O O O O Si O O O O Si O O O Si O O Si O O Si O O Si Si Si O O O O Hf O O Hf Hf O O O O O Hf O O O O O Hf O O O Hf O O O O O O Hf O O Hf Hf Hf O O O O O Hf O O Hf Hf Hf O O Hf O O Hf O O O O Hf Hf O O Hf O Hf O Hf Hf O Hf Hf O C Ga O O O O O O O Ga Ga C O Ga Ga O O O O O Ga", "tags": "111110100100100011010101010011010011110010011010100100100001111001011011112111211211121112121122212211112122121221111112222221212122112222122222111111111111111111111", "positions_angstrom": [[9.468, 4.329, 11.606], [6.299, 5.505, 13.622], [4.429, 2.174, 12.679], [8.505, 6.949, 12.924], [8.815, 4.417, 13.206], [1.683, 9.349, 5.874], [9.202, 6.785, 9.589], [3.358, 4.165, 8.47], [4.925, 0.256, 5.631], [8.5, 7.969, 10.428], [9.61, 0.079, 6.058], [5.833, 0.377, 8.098], [0.925, 1.519, 16.342], [0.012, 7.313, 8.75], [5.95, 8.423, 5.302], [5.747, 9.278, 8.368], [7.813, 2.153, 9.923], [0.51, 3.936, 12.019], [7.364, 8.308, 6.146], [3.972, 0.636, 12.71], [2.105, 6.207, 7.717], [3.579, 5.943, 15.264], [8.967, 1.576, 5.88], [8.723, 3.219, 10.776], [4.511, 8.769, 7.423], [5.435, 8.775, 9.833], [7.072, 8.589, 7.729], [4.584, 9.181, 5.829], [6.287, 2.505, 9.974], [3.968, 10.443, 14.182], [1.116, 0.447, 8.179], [3.208, 8.992, 16.33], [8.209, 4.13, 6.57], [3.106, 8.949, 5.151], [0.91, 8.828, 11.583], [1.477, 6.289, 12.698], [8.107, 0.756, 10.703], [2.508, 0.361, 12.083], [8.014, 2.541, 6.802], [8.266, 6.064, 8.471], [8.045, 8.18, 11.98], [0.682, 6.831, 7.346], [0.907, 7.991, 6.267], [0.016, 0.815, 11.719], [2.753, 9.816, 15.036], [1.533, 2.036, 8.164], [8.967, 0.546, 12.067], [8.243, 2.182, 8.374], [1.464, 5.31, 10.076], [2.145, 10.183, 7.186], [6.48, 2.259, 6.394], [1.219, -0.145, 11.246], [10.131, 0.107, 7.616], [10.202, 5.732, 6.69], [8.659, 9.546, 12.57], [7.892, 6.78, 5.977], [8.597, 5.654, 6.921], [3.987, 2.076, 7.204], [8.492, 9.428, 5.739], [9.494, 5.683, 10.77], [1.609, 5.095, 11.683], [3.882, 6.07, 10.053], [6.449, 8.181, 12.12], [5.31, 1.259, 6.835], [0.48, 10.253, 5.18], [3.483, 2.094, 9.885], [3.064, 2.584, 8.402], [1.366, 10.422, 9.654], [3.854, 8.033, 11.924], [2.675, 5.5, 9.037], [5.147, 8.815, 11.42], [7.87, 5.78, 13.825], [1.899, 2.123, 17.558], [8.636, 1.581, 13.277], [1.423, 9.081, 21.972], [7.67, 2.681, 18.744], [6.633, 9.049, 18.592], [1.478, 9.831, 18.388], [8.421, 9.081, 21.971], [3.314, 8.938, 18.371], [1.48, 6.464, 19.603], [3.173, 8.754, 23.785], [-0.227, 0.68, 17.09], [-0.24, 2.41, 19.439], [2.988, 2.361, 19.904], [1.418, 1.108, 21.771], [3.142, 3.776, 18.538], [-0.41, 5.255, 20.206], [3.181, 5.112, 20.149], [4.922, 3.829, 21.971], [6.751, 7.789, 20.104], [8.423, 3.833, 21.974], [4.904, 6.502, 19.671], [8.089, 2.494, 15.708], [3.171, 1.062, 23.725], [-0.329, 6.314, 23.736], [3.173, 10.194, 22.254], [5.092, 7.782, 18.129], [6.672, 6.313, 23.73], [1.423, 3.832, 21.969], [-0.337, -0.044, 20.093], [6.636, 0.153, 20.13], [3.199, -0.111, 20.088], [4.777, 1.146, 19.669], [-0.326, 3.503, 23.784], [3.193, 7.666, 20.0], [4.922, 7.608, 23.361], [-0.329, 10.196, 22.255], [6.456, 4.087, 18.033], [6.67, 3.503, 23.786], [1.332, 4.712, 18.407], [-0.329, 8.756, 23.784], [8.42, 1.109, 21.774], [4.948, 10.295, 18.215], [1.967, 6.981, 15.82], [5.014, 2.688, 18.418], [2.199, 7.152, 17.814], [8.517, 1.181, 19.634], [8.471, 6.592, 19.602], [8.421, 7.609, 23.362], [8.423, 6.36, 21.777], [3.173, 6.312, 23.733], [4.921, 2.357, 23.36], [4.919, 1.108, 21.774], [-0.329, 1.062, 23.727], [1.384, 1.054, 19.507], [6.67, 8.754, 23.785], [4.656, 5.149, 18.174], [4.92, 6.356, 21.777], [-0.202, 7.663, 19.395], [8.422, 2.357, 23.36], [1.421, 7.61, 23.365], [8.829, 5.195, 17.936], [6.72, 5.224, 19.866], [-0.328, 4.948, 22.262], [4.923, 9.079, 21.969], [3.173, 4.946, 22.26], [6.672, 1.061, 23.732], [-0.472, 9.262, 17.946], [6.672, 4.944, 22.259], [1.42, 6.36, 21.78], [1.422, 2.357, 23.357], [6.673, 10.195, 22.258], [3.172, 3.503, 23.785], [4.177, 5.136, 10.952], [9.517, 2.826, 14.199], [1.768, 0.541, 15.361], [2.018, 8.54, 14.275], [8.167, 7.756, 17.912], [6.04, 4.142, 16.128], [6.504, 0.799, 15.633], [3.233, 4.663, 11.749], [0.313, 2.706, 15.388], [9.495, 6.434, 16.471], [2.155, 7.965, 12.511], [7.29, 1.632, 15.644], [0.545, 5.684, 15.796], [-0.381, 4.078, 18.743], [4.84, 2.601, 10.967], [5.282, 4.614, 11.01], [-0.07, 8.098, 16.427], [8.155, 5.988, 15.364], [5.08, -0.108, 11.79], [8.228, 10.289, 18.201], [5.194, 5.272, 15.04]]}, "run_times": ["melt and quench of 2 cells with the learned potential PET-MAD, 64 runs (165 atoms): 2,053 to 5,381 s each on 4 vCPUs (AMD EPYC, Intel Xeon).", "r²SCAN relaxation, 126 runs (165 atoms): 139 to 1,157 s each on 16 vCPUs (AMD EPYC, Intel Xeon).", "HSE06 single point, 4 runs (165 atoms): 400 to 751 s each on 16 vCPUs (AMD EPYC, Intel Xeon)."]}